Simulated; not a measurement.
{"formula": "KMgF3", "space_group": "Pm-3m", "property": "point defect", "of": {"defect": "K on Mg's site"}, "method": {"name": "r²SCAN supercell at one k-point, searched from several starting structures in PBEsol, relaxed in VASP, given its energies by single points in our DFT code, corrected for its size, and set against HSE06's band edges", "program": "VASP 6.6.1 for the supercells' structures, with our DFT code for their energies, our DFT code for the band edges and the permittivity, and pydefect 0.10.1 for the correction", "known_error": "This sort of defect wasn't checked systematically, but donors' levels deeper than 0.1 eV were 0.4 eV from measured ones on average, and anion vacancies' 0.6 eV, and localised holes were up to 0.8 eV too deep; formation energies were 0.5 eV off for Schottky and Frenkel pairs, nearly all in halides, and a like calculation of neutral oxygen vacancies was 0.8 eV off. All those tests but the oxygen vacancies' had VASP's energies for the supercells, and not our DFT code's. The cells weren't relaxed again in our DFT code, which would usually change the energies only slightly. A capture's relaxation and emission peak are more sensitive to that."}, "notes": ["Charges from +1 to −1 were calculated, in a supercell of 60 atoms whose images lie 9.8 Å apart. There, at one mean-value k-point, away from Γ, VASP relaxed eight defect structures with PBEsol, and then, with r²SCAN, the best at each charge that the defect held. A relaxation stops, often at its first step in the second functional, once it is predicted to gain under 4 meV more in the first or 8 meV in the second, and that gain is counted. One that runs out of steps may have up to 50 meV left. The size correction (after Kumagai and Oba) uses a static permittivity of 6.2.", "The remaining notes are on the crystal's structure and ground state.", "The gap of a halide in r²SCAN is typically 25 to 35% too narrow, by our tests."], "caution": "Some of these results are doubtful; see the notes after them.", "values": {"host_band_gap_eV": 9.61, "stable_charges": [0, -1], "further_charges_may_be_stable": true, "transition_levels": [{"charges": "0/-1", "above_valence_band_eV": 3.12, "below_conduction_band_eV": 6.49, "kind": "hole localised at the defect"}], "formation_energy_with_fermi_level_at_valence_band_top_eV": {"0": 2.02, "-1": 5.14}, "formation_energy_with_fermi_level_in_mid_gap_eV": 0.34, "growth_for_these_energies": {"favours_the_defect": "most", "chemical_potentials_from_elements_at_0_K_eV": {"K": -4.81, "Mg": -9.81}, "in_equilibrium_with": ["F₂ gas at 1000 K and 1 bar", "solid K₃Mg₂F₇ (structure by analogy)"]}, "opposite_growth": {"chemical_potentials_from_elements_at_0_K_eV": {"K": -0.63, "Mg": 0.0}, "in_equilibrium_with": ["elemental Mg", "solid MgF₂ from the Materials Project"], "adds_to_formation_energy_eV": 5.63}, "unpaired_electrons": {"0": 1, "-1": 0}, "capture_of_a_carrier": {"charge_before": 0, "captures": "electron", "zero_phonon_line_eV": 6.49, "relaxation_energy_eV": 2.9, "mean_phonon_energy_meV": 60, "huang_rhys_factor": 48.7, "classical_barrier_to_nonradiative_capture_eV": 1.11, "emission_peak_if_radiative_eV": 3.59, "emission_width_at_300_K_eV": 1.08}}, "structure": {"cell": {"a": 3.981}, "sites": [["K", "1a", 0, 0, 0], ["Mg", "1b", 0.5, 0.5, 0.5], ["F", "3c", 0, 0.5, 0.5]], "relaxed_in": "r²SCAN", "starting_structure": "a measured one from the Crystallography Open Database"}, "ground_state": {"method": "r²SCAN", "program": "our DFT code", "energy_above_hull_meV_per_atom": 0, "magnetic_order": "none"}, "notes_on_the_results": {"notes": ["Aligned by the mean electrostatic potential, HSE06's valence-band top lies 1.09 eV below r²SCAN's, and its conduction-band bottom 0.22 eV above r²SCAN's, whose gap is 8.30 eV with the supercell's settings. Unless it is said below, a deep level stays put while those edges move, so its depth changes by that edge's shift.", "The formation energies and levels are from single points in our DFT code with r²SCAN, at the same k-point, on the structures that VASP relaxed: the perfect cell's and the defect's at charges of +1, 0 and −1, and also as the trapped hole distorts it. The elements' energies are our DFT code's too, as the chemical potentials are. The structures, the spins, the orbitals that decide which states count and the relaxation that follows a capture are VASP's. So are r²SCAN's own gap and band edges above, and the energy by which the perfect crystal traps a carrier, which therefore compares only roughly with the energies here.", "At the level (0/−1) the hole is localised on a pair of F that were 2.66 Å apart. Its energy is taken from the orbital that it empties, in the distorted cell with that orbital filled, since r²SCAN would spread it out, and moves with the valence-band top from r²SCAN to HSE06. It isn't known whether the defect can turn positive, since no starting structure put a second hole into the first one's distortion.", "At a charge of −1, it has 6 F at 2.32 Å, where Mg had 6 F at 1.99 Å. At a charge of 0 the defect has the localised hole. It is shared by two F, which close from 2.66 to 1.91 Å and hold 49% and 43% of its orbital.", "At a charge of 0 the defect can capture an electron from the conduction-band bottom, which frees 6.49 eV. The atoms then move, by 7.0 amu^½ Å in mass-weighted distance, and give 2.90 eV to phonons, so the emission peaks at 3.59 eV. Of that relaxation, 0.68 eV is the correction for the cell's size, mostly for the ions' polarisation beyond it. The motion and its forces are only those within the cell. By the forces that set off that motion, the phonons' mean energy is 60 meV, and so the Huang–Rhys factor is 49. That makes the band 0.98 eV wide at half its height in the cold, and 1.08 eV at 300 K. The two states' parabolas cross 1.1 eV up, which is the classical barrier to capture without light. Any error in HSE06's gap passes into these energies. Stiff modes rule the phonons' mean energy, so the Huang–Rhys factor is a lower bound. In our tests in GaN, this method's emission peaks were 0.15 to 0.9 eV too low.", "By this method a hole also traps itself in the perfect crystal, by 1.33 eV, so no more than the rest of its depth binds it to the defect.", "F₂ is taken as no richer than at 1000 K and 1 bar, and all else is at 0 K. With the Fermi level less than 4.46 eV below the conduction-band bottom its energy is below zero, so it would form until it had pushed the Fermi level back. The supercell's shape and volume were held, and the strain around this K reaches its images, so the formation energies may be too high or too low.", "Only the nearest neighbours are listed, so longer bonds may be left out. HSE06 often makes so wide a gap too narrow, by a few tenths of an eV or, in the widest, by over 2 eV, so levels may lie further from one edge or both than is given, and one just inside the true gap may be missed. The edges' error also passes into the formation energies of charged states, and of those with a shallow or localised carrier."]}, "run_times": {"this_property": ["Our DFT code, r²SCAN single point (5 atoms, 128 k-points): 5 s on 4 vCPUs (AMD EPYC).", "Our DFT code, HSE06 single point with band energies (5 atoms, 5×5×5 k-mesh, bands at 1 k-point): 14 s on 16 vCPUs (AMD EPYC).", "Our DFT code, r²SCAN single point with band energies (5 atoms, 250 k-points, bands at 4 k-points): 5 s on 4 vCPUs (AMD EPYC).", "Our DFT code, r²SCAN DFPT Γ-point phonons, permittivity and Born charges with their ground state (5 atoms, 128 k-points, further k-points of its own for the field's response): 13 s on 4 vCPUs (AMD EPYC).", "pydefect, finite-size charge corrections, 13 runs: 2 to 3 s each on 4 vCPUs, summing to 32 s.", "Our DFT code, r²SCAN single point, 5 runs (60 atoms, 1 k-point): from 11 s to 2.1 min (spin-polarised) on 4 vCPUs (Intel Xeon), summing to 4.6 min.", "Our DFT code, r²SCAN single point with band energies (5 atoms, 250 k-points, bands at 22 k-points): 6 s on 4 vCPUs (Intel Xeon).", "Its runs, timed or not, include those on the perfect crystal, and any on an element, but not those behind its hull of competing phases."]}}